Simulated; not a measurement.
{"material": "P6/mmm YCo₅(10-10) on P6₃/mmc Pt₂Si₃(0001)", "family": "joints between two conductors", "design": {"substrate": "Pt2Si3", "film": "YCo5", "fit": 1}, "method": "One abrupt interface between two stoichiometric slabs in vacuum, at 0 K, with the film strained to the substrate. Indices are on the axes of each space group's standard setting. Each crystal was relaxed beforehand in r²SCAN+rVV10 in VASP. The learned potential PET-MAD ranked its faces and endings, and with D3 chose the arrangement, and but for magnetic metals and some other magnets set the film's thinning and inner displacements and each slab's far face, which DFT holds as they are. r²SCAN+rVV10 in our DFT code (PAW, 480 eV, dipole correction) relaxed up to 6 Å on each side of the interface, and the same atoms of each slab alone, for up to three pairs of endings. The values are those of the pair with the highest work of separation less the cost of its two cuts, which is the potential's less what the bare slabs gain in DFT.", "check_against_measurements": {"summary": "The works were compared with published values for 30 pairs. The 6 pairs of solid elements, whose values rest on estimated surface energies, were 0.27 J/m² off (root mean square), but the 24 of a metal on a carbide, nitride or boride, mostly measured as liquid drops and then raised by 28% (the median by which the solid metals' calculated surface energies exceed their liquids' measured surface tensions), were 1.3 J/m² too high on average, and their differences hardly beat predicting none (1.15 against 1.26 J/m²). The work functions of 41 faces, nearly all of elements, were 0.31 eV off, and 0.11 eV too low on average. Works between other compounds, and the distance, are unchecked. About a fifth of the library was added after this comparison: most of its magnets, ordered alloys and semimetals, every crystal of over 24 atoms, and those with Pr, Nd or a noble gas.", "properties": {"work of separation": {"bar": "missed, with an error in a change of 1.18 J/m², against a bar of 0.45 and 1.44 for predicting no change", "least_change_taken_as_resolved": "1.45 J/m²"}, "contact potential": {"bar": "missed, with an error in a change of 0.41 eV, against a bar of 0.30 and 0.82 for predicting no change", "least_change_taken_as_resolved": "0.45 eV"}}}, "warnings": ["r²SCAN often makes a magnetic metal's moments too large, as it may YCo₅'s.", "Nothing tests how far the two crystals would react in time, or whether this interface could be grown. Other faces, endings or oxygen contents can give very different values."], "substrate": {"formula": "Pt2Si3", "space_group": "P6_3/mmc", "lattice_lengths_A": [3.903, 3.903, 12.003], "face": "(0001)", "cells_in_the_ending": 1, "outer_planes_before_relaxing": "Si, Pt at 0.9 Å, Si at 2.2 Å", "on_the_relaxed_bare_face": "each element's outermost atom lies at a depth of 0.0 Å for Si and 0.7 Å for Pt", "bare_work_function_eV": 4.39}, "film": {"formula": "YCo5", "space_group": "P6/mmm", "lattice_lengths_A": [4.921, 4.921, 3.888], "face": "(10-10)", "cells_in_the_ending": 1, "outer_planes_before_relaxing": "Co, Co₂ at 0.7 Å, Co at 1.4 Å, YCo at 2.8 Å", "on_the_relaxed_bare_face": "each element's outermost atom lies at a depth of 0.0 Å for Co and 2.7 Å for Y", "note": "The lattice lengths are the unstrained crystal's, and the bare levels the strained film's.", "bare_work_function_eV": 4.91}, "fit": "4 cells of YCo₅(10-10) on 6 of Pt₂Si₃(0001), with [0001] along [11-20], in 79.1 Å² and 132 atoms; the film is strained by +3.0% and +0.4% in the plane and −1.9% along its normal", "values": {"work_of_separation_J_per_m2": 3.54, "shortest_distance_across_A": 2.25, "contact_potential_eV": 0.52}, "standard_errors": {}, "definitions": {"work_of_separation_J_per_m2": "The energy to part the interface into two relaxed slabs, with the film still strained.", "shortest_distance_across_A": "The shortest distance between an atom of the substrate and one of the film.", "contact_potential_eV": "The film's work function less the substrate's, on the bare faces that join."}, "search": ["the learned potential PET-MAD, with D3's dispersion, relaxed 48 placings of 6 pairs of endings, and has a work of separation of 4.48 J/m² for this one", "Pt₂Si₃ ends, before relaxing and in one cell of its face, in Si, Pt at 0.9 Å, Si at 2.2 Å", "YCo₅ ends, before relaxing and in one cell of its face, in Co, Co₂ at 0.7 Å, Co at 1.4 Å, YCo at 2.8 Å", "the potential has no spin, and was given Ni in place of Co", "in the search, magnetic YCo₅ kept its bulk's structure throughout"], "other_endings": ["in the same DFT with Pt₂Si₃ ending in Si, Pt at 1.4 Å, Si at 2.2 Å, which ranks 0.31 J/m² behind: contact potential +0.72 eV and work of separation 3.31 J/m², with a bare work function of 4.18 eV for Pt₂Si₃ and Co–Si nearest across (its joined cell's furthest atom, of Si, moved 1.04 Å; less sure, for a slab that may have changed form)", "in the same DFT with Pt₂Si₃ ending in Pt, Si at 0.9 Å, Si at 2.4 Å, which ranks 0.57 J/m² behind: contact potential +0.44 eV and work of separation 3.06 J/m², with a bare work function of 4.46 eV for Pt₂Si₃ and Co–Si nearest across (its joined cell's furthest atom, of Si, moved 0.93 Å; less sure, for a slab that may have changed form)"], "bonding": "shortest distance across 2.25 Å (Co–Si, the film's atom first); contacts within 1.17 times their covalent radii and 0.7 Å of both atoms' shortest: Co–Si 35.4 per nm² at 2.25–2.77 Å, Co–Pt 17.7 per nm² at 2.63–2.98 Å", "magnetism": ["bulk YCo₅ is ferromagnetic, with 0.5 µB on Y (opposed) and 1.7 to 1.8 µB on Co and 7.8 µB for each formula unit, which came lowest from 10 collinear starts in VASP's r²SCAN before it was relaxed, by 117 meV for each magnetic atom; longer and non-collinear orders weren't tried, and the real crystal's may differ", "in our DFT code's spheres, which differ from VASP's, its magnetic atoms nearest the interface have 1.4 to 1.9 µB on Co, against 2.0 to 2.1 µB on Co at the bare face; inside the slab they have 1.9 µB on Co", "with spins started as in the bulk, the joined cell has 96.6 µB, and its parts 101.3"], "moments_of_the_structures_atoms_bohr_magnetons": [0.0, 0.0, 0.0, 0.0, 0.0, 0.0, -0.0, 0.01, 0.0, -0.02, 0.0, 0.0, 0.0, -0.0, -0.0, 0.0, 0.01, 0.0, 0.01, -0.03, 0.0, 0.0, 0.0, -0.0, 0.0, -0.0, 0.0, 0.01, 0.01, -0.05, 0.0, 0.0, 0.0, 0.0, 0.0, 0.0, -0.0, 0.01, 0.0, -0.02, 0.0, 0.0, 0.0, -0.0, -0.0, 0.0, 0.01, 0.0, 0.01, -0.03, 0.0, 0.0, 0.0, -0.0, 0.0, -0.0, 0.0, 0.01, 0.01, -0.05, -0.19, 1.97, 1.8, 1.86, 1.85, 1.86, -0.22, 1.9, 1.87, 1.88, 1.85, 1.88, -0.21, 1.88, 1.62, 1.77, 1.91, 1.43, -0.2, 1.97, 1.8, 1.86, 1.85, 1.86, -0.23, 1.89, 1.86, 1.83, 1.87, 1.82, -0.2, 1.94, 1.64, 1.71, 1.9, 1.59, -0.19, 1.97, 1.8, 1.86, 1.85, 1.86, -0.22, 1.9, 1.87, 1.88, 1.85, 1.88, -0.21, 1.88, 1.62, 1.77, 1.91, 1.44, -0.2, 1.97, 1.8, 1.86, 1.85, 1.86, -0.23, 1.89, 1.86, 1.83, 1.87, 1.82, -0.2, 1.94, 1.64, 1.71, 1.9, 1.59], "structure": {"cell_A": [[3.903, 0.0, 0.0], [0.0, 20.278, 0.0], [0.0, 0.0, 35.84]], "symbols": "Si Pt Si Pt Si Si Pt Si Pt Si Si Pt Si Pt Si Si Pt Si Pt Si Si Pt Si Pt Si Si Pt Si Pt Si Si Pt Si Pt Si Si Pt Si Pt Si Si Pt Si Pt Si Si Pt Si Pt Si Si Pt Si Pt Si Si Pt Si Pt Si Y Co Co Co Co Co Y Co Co Co Co Co Y Co Co Co Co Co Y Co Co Co Co Co Y Co Co Co Co Co Y Co Co Co Co Co Y Co Co Co Co Co Y Co Co Co Co Co Y Co Co Co Co Co Y Co Co Co Co Co Y Co Co Co Co Co Y Co Co Co Co Co", "substrate_atoms": 60, "positions_from_the_learned_potential_A": [[1.96, 1.15, 6.68], [0.01, 2.27, 7.36], [0.0, 0.02, 8.6], [3.89, 2.25, 10.07], [1.94, 1.13, 10.94], [3.84, 2.24, 12.46], [1.85, 1.14, 13.27], [0.68, 20.03, 15.02], [2.75, 1.14, 15.8], [0.88, 2.42, 16.77], [0.01, 4.53, 6.68], [1.96, 5.65, 7.36], [1.96, 3.4, 8.6], [1.94, 5.63, 10.07], [3.9, 4.51, 10.94], [1.93, 5.64, 12.49], [3.88, 4.48, 13.35], [2.05, 3.35, 14.53], [0.59, 4.74, 16.04], [2.53, 5.27, 17.32], [1.96, 7.91, 6.68], [0.01, 9.03, 7.36], [0.0, 6.78, 8.6], [3.89, 9.01, 10.07], [1.94, 7.89, 10.94], [3.88, 9.0, 12.49], [1.93, 7.87, 13.41], [3.84, 6.75, 14.48], [1.04, 7.87, 16.24], [3.08, 9.46, 17.27], [0.01, 11.29, 6.68], [1.96, 12.41, 7.36], [1.96, 10.15, 8.6], [1.94, 12.39, 10.07], [3.9, 11.27, 10.94], [2.02, 12.37, 12.46], [0.11, 11.27, 13.27], [1.3, 9.89, 15.02], [3.12, 11.28, 15.8], [1.09, 12.55, 16.78], [1.96, 14.67, 6.68], [0.01, 15.79, 7.36], [0.0, 13.53, 8.6], [3.89, 15.77, 10.07], [1.94, 14.65, 10.94], [0.01, 15.77, 12.49], [1.97, 14.61, 13.35], [3.79, 13.49, 14.55], [1.4, 14.88, 16.04], [3.35, 15.41, 17.32], [0.01, 18.05, 6.68], [1.96, 19.17, 7.36], [1.96, 16.91, 8.6], [1.94, 19.15, 10.07], [3.9, 18.03, 10.94], [1.98, 19.14, 12.49], [0.03, 18.0, 13.41], [2.02, 16.88, 14.48], [0.93, 18.01, 16.24], [2.76, 19.6, 17.27], [2.94, 17.59, 29.16], [0.99, 20.12, 29.16], [2.94, 20.12, 27.76], [0.99, 18.85, 27.07], [0.99, 16.32, 27.07], [2.94, 17.59, 26.37], [2.94, 20.12, 24.98], [0.99, 17.59, 24.98], [2.94, 17.59, 23.58], [0.99, 16.32, 22.89], [0.99, 18.85, 22.89], [2.94, 15.05, 22.19], [2.94, 17.59, 20.79], [0.99, 20.12, 20.79], [2.94, 20.12, 19.4], [0.99, 18.85, 18.7], [0.99, 16.32, 18.7], [2.94, 17.59, 18.01], [2.94, 12.52, 29.16], [0.99, 15.05, 29.16], [2.94, 15.05, 27.76], [0.99, 13.78, 27.07], [0.99, 11.25, 27.07], [2.94, 12.52, 26.37], [2.94, 15.05, 24.98], [0.99, 12.52, 24.98], [2.94, 12.52, 23.58], [0.99, 11.25, 22.89], [0.99, 13.78, 22.89], [2.94, 9.98, 22.19], [2.94, 12.52, 20.79], [0.99, 15.05, 20.79], [2.94, 15.05, 19.4], [0.99, 13.78, 18.7], [0.99, 11.25, 18.7], [2.94, 12.52, 18.01], [2.94, 7.45, 29.16], [0.99, 9.98, 29.16], [2.94, 9.98, 27.76], [0.99, 8.71, 27.07], [0.99, 6.18, 27.07], [2.94, 7.45, 26.37], [2.94, 9.98, 24.98], [0.99, 7.45, 24.98], [2.94, 7.45, 23.58], [0.99, 6.18, 22.89], [0.99, 8.71, 22.89], [2.94, 4.91, 22.19], [2.94, 7.45, 20.79], [0.99, 9.98, 20.79], [2.94, 9.98, 19.4], [0.99, 8.71, 18.7], [0.99, 6.18, 18.7], [2.94, 7.45, 18.01], [2.94, 2.38, 29.16], [0.99, 4.91, 29.16], [2.94, 4.91, 27.76], [0.99, 3.64, 27.07], [0.99, 1.11, 27.07], [2.94, 2.38, 26.37], [2.94, 4.91, 24.98], [0.99, 2.38, 24.98], [2.94, 2.38, 23.58], [0.99, 1.11, 22.89], [0.99, 3.64, 22.89], [2.94, 20.12, 22.19], [2.94, 2.38, 20.79], [0.99, 4.91, 20.79], [2.94, 4.91, 19.4], [0.99, 3.64, 18.7], [0.99, 1.11, 18.7], [2.94, 2.38, 18.01]], "relaxed_positions_A": [[1.96, 1.15, 6.68], [0.01, 2.27, 7.36], [0.0, 0.02, 8.6], [3.89, 2.25, 10.07], [1.94, 1.13, 10.94], [3.85, 2.22, 12.48], [1.86, 1.11, 13.28], [0.52, 20.1, 14.95], [2.59, 1.12, 15.88], [0.7, 2.43, 16.69], [0.01, 4.53, 6.68], [1.96, 5.65, 7.36], [1.96, 3.4, 8.6], [1.94, 5.63, 10.07], [3.9, 4.51, 10.94], [1.91, 5.63, 12.5], [3.85, 4.46, 13.36], [1.98, 3.33, 14.47], [0.68, 4.81, 16.04], [2.64, 4.99, 17.4], [1.96, 7.91, 6.68], [0.01, 9.03, 7.36], [0.0, 6.78, 8.6], [3.89, 9.01, 10.07], [1.94, 7.89, 10.94], [3.87, 8.98, 12.5], [1.92, 7.85, 13.43], [3.84, 6.74, 14.47], [1.06, 7.91, 16.2], [3.08, 9.3, 17.18], [0.01, 11.29, 6.68], [1.96, 12.41, 7.36], [1.96, 10.15, 8.6], [1.94, 12.39, 10.07], [3.9, 11.27, 10.94], [2.01, 12.35, 12.47], [0.1, 11.25, 13.28], [1.44, 9.96, 14.95], [3.27, 11.26, 15.88], [1.27, 12.57, 16.69], [1.96, 14.67, 6.68], [0.01, 15.79, 7.36], [0.0, 13.53, 8.6], [3.89, 15.77, 10.07], [1.94, 14.65, 10.94], [0.04, 15.76, 12.5], [2.01, 14.6, 13.36], [3.88, 13.47, 14.48], [1.29, 14.95, 16.04], [3.22, 15.13, 17.4], [0.01, 18.05, 6.68], [1.96, 19.17, 7.36], [1.96, 16.91, 8.6], [1.94, 19.15, 10.07], [3.9, 18.03, 10.94], [1.99, 19.12, 12.5], [0.03, 17.99, 13.43], [2.01, 16.87, 14.46], [0.91, 18.05, 16.2], [2.79, 19.44, 17.18], [2.94, 17.58, 29.19], [0.99, 20.12, 29.19], [2.94, 20.12, 27.8], [0.99, 18.85, 27.1], [0.99, 16.31, 27.1], [2.94, 17.58, 26.4], [2.94, 20.12, 25.01], [0.99, 17.58, 25.01], [2.94, 17.58, 23.61], [1.0, 16.33, 22.94], [0.98, 18.86, 22.92], [2.96, 15.07, 22.24], [2.94, 17.65, 20.78], [0.96, 20.14, 20.82], [2.9, 20.19, 19.35], [0.91, 18.84, 18.71], [1.01, 16.36, 18.65], [2.92, 17.34, 18.0], [2.94, 12.51, 29.19], [0.99, 15.05, 29.19], [2.94, 15.05, 27.8], [0.99, 13.78, 27.1], [0.99, 11.24, 27.1], [2.94, 12.51, 26.4], [2.94, 15.05, 25.01], [0.99, 12.51, 25.01], [2.94, 12.51, 23.61], [0.99, 11.25, 22.91], [1.0, 13.78, 22.94], [2.95, 9.98, 22.28], [2.97, 12.49, 20.82], [1.03, 15.07, 20.89], [3.0, 15.09, 19.65], [1.09, 13.91, 18.66], [1.05, 11.26, 18.71], [3.07, 12.63, 18.12], [2.94, 7.44, 29.19], [0.99, 9.98, 29.19], [2.94, 9.98, 27.8], [0.99, 8.71, 27.1], [0.99, 6.17, 27.1], [2.94, 7.44, 26.4], [2.94, 9.98, 25.01], [0.99, 7.44, 25.01], [2.94, 7.44, 23.61], [0.97, 6.19, 22.94], [0.99, 8.72, 22.92], [2.91, 4.93, 22.24], [2.93, 7.52, 20.78], [1.01, 10.0, 20.82], [2.97, 10.05, 19.35], [1.06, 8.7, 18.71], [0.96, 6.22, 18.65], [2.95, 7.2, 18.0], [2.94, 2.37, 29.19], [0.99, 4.91, 29.19], [2.94, 4.91, 27.8], [0.99, 3.64, 27.1], [0.99, 1.1, 27.1], [2.94, 2.37, 26.4], [2.94, 4.91, 25.01], [0.99, 2.37, 25.01], [2.94, 2.37, 23.61], [0.98, 1.11, 22.91], [0.97, 3.65, 22.94], [2.93, 20.12, 22.28], [2.91, 2.35, 20.82], [0.94, 4.93, 20.89], [2.87, 4.95, 19.65], [0.88, 3.77, 18.66], [0.92, 1.12, 18.71], [2.8, 2.49, 18.12]], "largest_force_eV_per_A": 0.079}, "run_times": ["structure search with the learned potential PET-MAD and D3 (132 atoms): 326 s on 16 vCPUs (AMD EPYC).", "r²SCAN+rVV10 relaxation of a slab in our DFT code, 7 runs (60 to 132 atoms): 56 to 4,427 s each on 16 vCPUs (AMD EPYC).", "r²SCAN+rVV10 single point of a slab in our DFT code, 3 runs (132 atoms): 541 to 754 s each on 60 vCPUs (Intel Xeon).", "r²SCAN+rVV10 single point of a slab in our DFT code, 4 runs (60 to 72 atoms): 54 to 90 s each on 16 vCPUs (AMD EPYC)."]}